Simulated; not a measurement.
{"formula": "KH2PO4", "space_group": "P-1", "property": "band gap under pressure", "method": {"name": "r²SCAN, from cells of slightly less and more volume with the shape and atoms relaxed, at 0 K", "program": "dft", "known_error": "In our tests of r²SCAN on nine mostly stiff crystals without moments, the gap's dE/d ln V was on average 1.0 eV from the measured one and its dE/dP 7 meV per GPa, though a soft crystal's error per GPa can be many times that."}, "notes": ["The remaining notes are on the crystal's structure and ground state.", "The gap in r²SCAN is typically 20 to 30% too narrow, by our tests."], "values": {"gap_slope_with_pressure_meV_per_GPa": 157, "gap_slope_with_log_volume_eV": -4.25, "least_direct_gap_slope_with_log_volume_eV": -4.29, "hydrostatic_bulk_modulus_GPa": 27.1}, "measured": ["Measured on KH2PO4 (tetragonal, I-42d): bulk modulus 26.7 GPa (single crystal, 293 K, Reuss value from single-crystal elastic constants).", "Measured on KH2PO4 (tetragonal, I-42d): bulk modulus 27 GPa (298 K, Reuss value from single-crystal elastic constants)."], "structure": {"cell": {"a": 7.127, "b": 7.342, "c": 7.441, "alpha": 88.03, "beta": 86.87, "gamma": 87.86}, "sites": [["K", "2i", 0.0704, 0.3204, 0.6922], ["K", "2i", 0.3576, 0.252, 0.2044], ["H", "1a", 0, 0, 0], ["H", "1h", 0.5, 0.5, 0.5], ["H", "2i", 0.2715, 0.6287, 0.0058], ["H", "2i", 0.2812, 0.9161, 0.5165], ["H", "2i", 0.3535, 0.066, 0.7987], ["P", "2i", 0.1153, 0.7762, 0.7939], ["P", "2i", 0.4263, 0.7464, 0.3036], ["O", "2i", 0.0072, 0.6909, 0.6539], ["O", "2i", 0.0108, 0.1545, 0.0449], ["O", "2i", 0.239, 0.9311, 0.7147], ["O", "2i", 0.2529, 0.6201, 0.8735], ["O", "2i", 0.3052, 0.6192, 0.2126], ["O", "2i", 0.3111, 0.9159, 0.3796], ["O", "2i", 0.4324, 0.1684, 0.8433], ["O", "2i", 0.4635, 0.3455, 0.5441]], "relaxed_in": "r²SCAN", "starting_structure": "a calculated one from the Materials Project"}, "ground_state": {"method": "r²SCAN", "program": "dft", "energy_above_hull_meV_per_atom": 7, "band_gap_eV": 5.99, "magnetic_order": "none"}, "notes_on_the_results": {"notes": ["With 2% less and more volume (steps of 0.02 in ln V), and the shape and atoms relaxed, the pressure changes by +0.57 and −0.51 GPa, which is a bulk modulus of 27.1 GPa. Each 1% of volume changes a by 0.47%, b by 0.36% and c by 0.16%, and the angles too.", "The r²SCAN gap changes by +86 meV when squeezed and by −84 meV when stretched, so dE/d ln V is −4.25 eV and dE/dP is 156.9 meV per GPa.", "The least direct gap changes by +86 meV when squeezed and by −85 meV when stretched, so its dE/d ln V is −4.29 eV and its dE/dP is 158.1 meV per GPa.", "The remaining notes are on the crystal's structure and ground state.", "The crystal lies 7 meV per atom above another structure of this formula, a measured one (COD 1008175) in space group Fdd2."]}, "run_times": {"this_property": ["r²SCAN relaxation in a fixed cell, 9 runs (32 atoms, 108 k-points): from 20 s (2 steps) to 54 s (8 steps) on 16 vCPUs (AMD EPYC), summing to 6.0 min.", "r²SCAN single point with band energies, 3 runs (32 atoms, 36 k-points, bands at 46 k-points): 12 to 13 s each on 16 vCPUs (AMD EPYC), summing to 37 s.", "Together these used 1.8 vCPU-hours."]}}